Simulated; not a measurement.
{"formula": "Bi3TaO7", "space_group": "P-1", "property": "point defect", "of": {"defect": "O vacancy", "site": ["O", "2i", 0.4743, 0.3807, 0.689]}, "method": {"name": "HSE06 supercell at one k-point, with the atoms held where r²SCAN left them after a search in PBEsol, and corrected for its size", "program": "VASP 6.6.1, with our DFT code for the band gap and the permittivities, and pydefect 0.10.1 for the correction", "known_error": "Seven anion vacancies' levels were 0.5 eV from measured ones on average."}, "notes": ["Charges from +2 to −2 were calculated, in a supercell of 66 atoms whose images lie 10.0 Å apart. There, at one mean-value k-point, away from Γ, VASP relaxed 15 defect structures with PBEsol, and then, with r²SCAN, the best at each charge that the defect held. A relaxation stops, often at its first step in the second functional, once it is predicted to gain under 4 meV more in the first or 8 meV in the second, and that gain is counted. One that runs out of steps may have up to 50 meV left. The size correction (after Kumagai and Oba) uses a static permittivity of 40 to 120 by axis. Of two sites it is on the one that is lowest at a charge of +2, by 0.22 eV in PBEsol. Its other charges were started only there, and on another site its levels may differ. Of the seven sites that O has, only three were calculated.", "In such a compound of Bi and Ta, HSE06's gap may be too wide as well as too narrow, and the levels' depths err with it.", "The remaining notes are on the crystal's structure and ground state.", "With spin–orbit coupling a gap in r²SCAN is usually too narrow, so it needn't be nearer the real one than the gap without."], "caution": "Some of these results are doubtful; see the notes after them.", "structure": {"cell": {"a": 6.668, "b": 6.979, "c": 7.626, "alpha": 73.2, "beta": 88.99, "gamma": 75.71}, "sites": [["Bi", "2i", 0.2596, 0.4903, 0.3798], ["Bi", "2i", 0.267, 0.5361, 0.8718], ["Bi", "2i", 0.4866, 0.0135, 0.7562], ["Ta", "1a", 0, 0, 0], ["Ta", "1b", 0, 0, 0.5], ["O", "2i", 0.0894, 0.9333, 0.7672], ["O", "2i", 0.1055, 0.6987, 0.1249], ["O", "2i", 0.1008, 0.6979, 0.5294], ["O", "2i", 0.2748, 0.0418, 0.4347], ["O", "2i", 0.2743, 0.0522, 0.0319], ["O", "2i", 0.4734, 0.3346, 0.1298], ["O", "2i", 0.4743, 0.3807, 0.689]], "relaxed_in": "r²SCAN", "starting_structure": "a guess, made by putting other elements into another crystal's structure, and relaxing or resizing it with learned potentials"}, "values": {"host_band_gap_eV": 3.73, "stable_charges": [2, 0, -2], "further_charges_may_be_stable": true, "transition_levels": [{"charges": "+2/0", "above_valence_band_eV": 2.28, "below_conduction_band_eV": 1.45}, {"charges": "0/-2", "above_valence_band_eV": 2.81, "below_conduction_band_eV": 0.92}]}, "ground_state": {"method": "r²SCAN", "program": "our DFT code", "energy_above_hull_meV_per_atom": 0, "magnetic_order": "none"}, "notes_on_the_results": {"notes": ["VASP then ran HSE06 on five of the defect's structures and on the perfect cell, with the atoms held. Those are the states that were stable in r²SCAN or might become so, and the hybrid hasn't tested any other charge. The valence-band top is the perfect cell's highest level, moved by r²SCAN's step from its k-point to the true top, and the gap of 3.7 eV is HSE06's by our DFT code. These values leave out spin–orbit coupling, which narrows the ground state's gap by 0.37 eV.", "As the Fermi level rises through the gap, the defect's charge goes from +2 to 0, then −2. (+2/0) lies 2.28 eV above the valence-band top and 1.45 eV below the conduction-band bottom. It takes more than one electron at once (negative U), and there the charge +1 lies 0.19 eV higher. (0/−2) lies 2.81 eV above the valence-band top and 0.92 eV below the conduction-band bottom. It takes more than one electron at once, but there the charge −1 lies 0.02 eV higher, so near that a negative U isn't shown.", "Counting from the valence-band top, the study from r²SCAN's energies, in the same gap, has (+2/0) at 2.27 eV; (0/−1) at 2.80 eV; (−1/−2) at 2.80 eV.", "At a charge of +2, its 4 nearest Bi (at first 2.17 to 2.59 Å away) move by 0.1 to 0.4 Å outwards. At a charge of 0, its 4 nearest Bi (at first 2.17 to 2.59 Å away) move by up to 0.1 Å outwards and 0.3 Å inwards. At a charge of −2, its 4 nearest Bi (at first 2.17 to 2.59 Å away) move by up to 0.4 Å inwards.", "It didn't settle on every site, so a lower one may have been missed.", "The remaining notes are on the crystal's structure and ground state.", "Learned potentials relaxed some other structures of this formula and put them higher, and DFT didn't calculate them, so one may still be lower.", "Without spin–orbit coupling, a wide gap in r²SCAN of an oxide of Bi is typically within about 10% of the measured edge of absorption."]}, "run_times": {"this_property": ["Our DFT code, r²SCAN single point (22 atoms, 36 k-points): 19 s on 4 vCPUs (AMD EPYC).", "Our DFT code, HSE06 single point with band energies (22 atoms, 18 k-points, bands at 5 k-points): 1.8 min on 16 vCPUs (AMD EPYC).", "Our DFT code, r²SCAN single point with band energies (22 atoms, 75 k-points, bands at 4 k-points): 15 s on 16 vCPUs (Intel Xeon).", "Our DFT code, r²SCAN DFPT Γ-point phonons, permittivity and Born charges with their ground state (22 atoms, 36 k-points, further k-points of its own for the field's response): 92 s on 16 vCPUs (AMD EPYC).", "Our DFT code, r²SCAN DFPT Γ-point phonons with their ground state (22 atoms, 120 k-points): 3.4 min on 16 vCPUs (AMD EPYC).", "pydefect, finite-size charge corrections, 19 runs: 2 to 4 s each on 4 vCPUs, summing to 46 s.", "Its runs, timed or not, include those on the perfect crystal, and the semilocal search for the defect's structures."]}}